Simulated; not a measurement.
{"formula": "Sr3LaFe2Ta2O12", "space_group": "P1", "property": "band gap and magnetic moments under pressure", "method": {"name": "r²SCAN+U (U = 2.5 eV on Fe), from cells of slightly less and more volume with the shape and atoms relaxed, at 0 K", "program": "dft", "known_error": "In our tests of r²SCAN on nine mostly stiff crystals without moments, the gap's dE/d ln V was on average 1.0 eV from the measured one and its dE/dP 7 meV per GPa, though a soft crystal's error per GPa can be many times that, and those tests say nothing of a magnet's slopes."}, "notes": ["The slopes leave out spin–orbit coupling, which can change them.", "The remaining notes are on the crystal's structure and ground state.", "In our tests on oxides, the gap in r²SCAN with a U missed measured ones by 0.5 eV on average, and was about as often too wide as too narrow.", "r²SCAN+U can choose the wrong magnetic order, or give one to a crystal that really has none."], "caution": "The crystal's structure or ground state is in some doubt; see the notes after the results.", "values": {"gap_slope_with_pressure_meV_per_GPa": -15.0, "gap_slope_with_log_volume_eV": 2.41, "least_direct_gap_slope_with_log_volume_eV": null, "log_moment_slope_with_log_volume": 0.01, "hydrostatic_bulk_modulus_GPa": 161}, "structure": {"cell": {"a": 5.643, "b": 5.644, "c": 8.007, "alpha": 90.42, "beta": 89.85, "gamma": 89.47}, "sites": [["Sr", "1a", 0, 0, 0], ["Sr", "1a", 0.0137, 0.9534, 0.4967], ["Sr", "1a", 0.5029, 0.4524, 0.4963], ["La", "1a", 0.5087, 0.5134, 0.0052], ["Fe", "1a", 0.0069, 0.4782, 0.7491], ["Fe", "1a", 0.5054, 0.9779, 0.2493], ["Ta", "1a", 0.0068, 0.4749, 0.2521], ["Ta", "1a", 0.5039, 0.9794, 0.7462], ["O", "1a", 0.076, 0.4711, 0.9992], ["O", "1a", 0.2079, 0.1919, 0.2724], ["O", "1a", 0.2331, 0.2005, 0.72], ["O", "1a", 0.2822, 0.704, 0.7173], ["O", "1a", 0.2841, 0.6767, 0.2755], ["O", "1a", 0.445, 0.9566, 0.9885], ["O", "1a", 0.5705, 0.9868, 0.5091], ["O", "1a", 0.7229, 0.2527, 0.7885], ["O", "1a", 0.7236, 0.2787, 0.207], ["O", "1a", 0.7716, 0.7463, 0.783], ["O", "1a", 0.7949, 0.7516, 0.2151], ["O", "1a", 0.9488, 0.4806, 0.496]], "relaxed_in": "r²SCAN+U (U = 2.5 eV on Fe)", "starting_structure": "a calculated one from the Materials Project"}, "ground_state": {"method": "r²SCAN+U", "program": "dft", "energy_above_hull_meV_per_atom": 5, "band_gap_eV": 0.63, "band_gap_with_spin_orbit_eV": 0.62, "magnetic_order": "antiferromagnetic"}, "notes_on_the_results": {"notes": ["With 2% less and more volume (steps of 0.02 in ln V), and the shape and atoms relaxed, in the same magnetic order, the pressure changes by +3.37 and −3.06 GPa, which is a bulk modulus of 161 GPa. Each 1% of volume changes a by 0.26%, b by 0.39% and c by 0.34%, and the angles too.", "The r²SCAN+U gap changes by −45 meV when squeezed and by +52 meV when stretched, so dE/d ln V is 2.41 eV and dE/dP is −15.0 meV per GPa.", "The least direct gap is given no slope, since the cell folds the bands of a smaller one.", "The integral of the spin density's size, which is 0.45 μB per atom, changes by −0.01% when squeezed and by +0.02% when stretched, so d ln m/d ln V is 0.01.", "The remaining notes are on the crystal's structure and ground state.", "The lowest calculated mixture of competing phases rests on the fitted energy of Fe, with which that metal's compounds are usually off by 0.1 eV for each of its atoms, and seldom by over 0.3. Alloys and other metal-rich compounds of Fe are left out in r²SCAN+U, and one of them might lower the mixture."]}, "run_times": {"this_property": ["r²SCAN+U relaxation in a fixed cell, 11 runs (40 atoms, 84 k-points, spin-polarised): from 10 min (5 steps) to 22 min (9 steps) on 16 vCPUs (AMD EPYC), summing to 2.9 h.", "r²SCAN+U single point with band energies, 3 runs (40 atoms, 84 k-points, spin-polarised): from 3.3 min (bands at 50 k-points) to 4.8 min (bands at 80 k-points) on 16 vCPUs (AMD EPYC), summing to 12 min.", "Together these used 49 vCPU-hours."]}}